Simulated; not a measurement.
{"formula": "MgTi3O6", "space_group": "R-3", "property": "band gap and magnetic moments under pressure", "method": {"name": "r²SCAN+U (U = 1.4 eV on Ti), from cells of slightly less and more volume with the shape and atoms relaxed, at 0 K", "program": "dft", "known_error": "In our tests of r²SCAN on nine mostly stiff crystals without moments, the gap's dE/d ln V was on average 1.0 eV from the measured one and its dE/dP 7 meV per GPa, though a soft crystal's error per GPa can be many times that, and those tests say nothing of a magnet's slopes."}, "notes": ["The remaining notes are on the crystal's structure and ground state.", "r²SCAN+U can choose the wrong magnetic order, or give one to a crystal that really has none.", "A U can give moments to a compound with one d electron that really has none, as it does the metal SrVO₃, and VO₂, whose ions really pair."], "caution": "Some of these results are doubtful; see the notes after them.", "structure": {"cell": {"a": 5.225, "c": 13.781}, "sites": [["Mg", "3a", 0, 0, 0], ["Ti", "3b", 0, 0, 0.5], ["Ti", "6c", 0, 0, 0.3106], ["O", "18f", -0.003, 0.303, 0.4094]], "relaxed_in": "r²SCAN+U (U = 1.4 eV on Ti)", "starting_structure": "a calculated one from the Alexandria database"}, "values": {"gap_slope_with_pressure_meV_per_GPa": -3.7, "gap_slope_with_log_volume_eV": 0.56, "least_direct_gap_slope_with_log_volume_eV": -0.16, "log_moment_slope_with_log_volume": 0.53, "hydrostatic_bulk_modulus_GPa": 153}, "ground_state": {"method": "r²SCAN+U", "program": "dft", "energy_above_hull_meV_per_atom": 79, "band_gap_eV": 1.05, "magnetic_order": "antiferromagnetic"}, "notes_on_the_results": {"notes": ["With 2% less and more volume (steps of 0.02 in ln V), and the shape and atoms relaxed, in the same magnetic order, the pressure changes by +3.20 and −2.93 GPa, which is a bulk modulus of 153 GPa. Each 1% of volume changes a by 0.29% and c by 0.42%.", "The r²SCAN+U gap changes by −13 meV when squeezed and by +10 meV when stretched, so dE/d ln V is 0.56 eV and dE/dP is −3.7 meV per GPa.", "The least direct gap changes by +4 meV when squeezed and by −3 meV when stretched, so its dE/d ln V is −0.16 eV and its dE/dP is 1.0 meV per GPa.", "The integral of the spin density's size, which is 0.15 μB per atom, changes by −1.19% when squeezed and by +0.94% when stretched, so d ln m/d ln V is 0.53.", "A slope of under 1 eV in the volume is within the method's error, so even its sign is unsure.", "The remaining notes are on the crystal's structure and ground state.", "Another structure of this formula, one from the Materials Project in space group Cm, lies 30 meV per atom below the crystal."]}, "run_times": {"this_property": ["r²SCAN+U relaxation in a fixed cell, 5 runs (20 atoms, 196 k-points, spin-polarised): from 13 s (1 step) to 31 s (4 steps) on 16 vCPUs (AMD EPYC), summing to 1.8 min.", "r²SCAN+U single point with band energies, 3 runs (20 atoms, 196 k-points, spin-polarised): from 11 s (bands at 34 k-points) to 14 s (bands at 29 k-points) on 16 vCPUs (AMD EPYC), summing to 36 s.", "Together these used 38 vCPU-minutes."]}}